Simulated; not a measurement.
{"formula": "HgZn3O4", "space_group": "Pmn2_1", "property": "Pockels effect", "method": {"name": "r²SCAN perturbation theory for χ⁽²⁾, the Raman tensors, the Born charges and the vibrations at Γ, in a clamped cell at 0 K and at low optical frequency", "program": "The DFT code, with our own scripts for combining those by Veithen, Gonze and Ghosez's formula", "known_error": "The error of these figures isn't known, since our tests against measurement counted no such run."}, "notes": ["r²SCAN can make the gap of an oxide of Zn far too narrow and the electrons' response too large, as in our tests it made ZnO's d₃₃ three times what Zu et al. (arXiv:2304.14532) measured.", "The values leave out spin–orbit coupling.", "The remaining notes are on the crystal's structure and ground state.", "The ground state's two gaps alone don't show whether spin–orbit coupling has inverted the bands.", "The gap of an oxide of Zn, Cd, In or tetravalent Sn in r²SCAN is often half the real one."], "caution": "Some of these results are doubtful; see the notes after them.", "structure": {"cell": {"a": 6.677, "b": 5.777, "c": 5.411}, "sites": [["Hg", "2a", 0, 0.1637, 0], ["Zn", "2a", 0, 0.8217, 0.4977], ["Zn", "4b", 0.2486, 0.336, 0.4956], ["O", "2a", 0, 0.157, 0.4234], ["O", "2a", 0, 0.7935, 0.861], ["O", "4b", 0.2266, 0.6501, 0.3578]], "relaxed_in": "r²SCAN", "starting_structure": "a calculated one from the Alexandria database"}, "values": {"largest_r_pm_per_V": null, "largest_n3r_pm_per_V": null, "largest_n3r_over_the_permittivity_along_the_field_pm_per_V": null}, "ground_state": {"method": "r²SCAN", "program": "dft", "energy_above_hull_meV_per_atom": 54, "magnetic_order": "none"}, "notes_on_the_results": {"notes": ["This run failed a check, so its figures are only in these notes, as calculated, and aren't given as values. In r²SCAN the gap is only 0.11 eV, under our limit of 0.3 eV, below which a response of third order may be far off. In r²SCAN the least direct gap is only 0.11 eV, under our limit of 0.7 eV, below which a response of third order depends strongly on the gap, and may not be converged. In r²SCAN the least direct gap is only 0.11 eV, under our limit of 0.3 eV, below which the response to a field may not be converged.", "The electrons' response keeps r²SCAN's own gap, which is about 0.1 eV on its k-mesh, though a mesh can miss the band edges. The cell is clamped, as above its acoustic resonances, so the part that a piezoelectric strain adds is left out.", "r in pm/V, with its electrons' and its ions' parts in brackets, and x, y and z along a, b and c: r₅₁ = −80.9 (−84.3, +3.45), r₁₃ = −62.8 (−65.1, +2.24), r₄₂ = −44.9 (−48.0, +3.12), r₂₃ = −40.5 (−42.6, +2.17), r₃₃ = −27.9 (−15.9, −12.0), and symmetry gives the rest.", "The largest coefficient for any polarisation of the light and direction of the field is 93.3 pm/V, for light polarised at θ = 49° from z and φ = 0° from x, and a field at θ = 59° from z and φ = 0° from x. The clamped permittivity along that field is 17.7.", "Of that coefficient, taken as positive, the electrons give +94.2 pm/V and the ions −0.91. The ions' largest parts come from the vibrations at 420 cm⁻¹ (+1.81 pm/V, with its kinetic energy 96% on O), 328 cm⁻¹ (−1.14 pm/V, with 84% on O and 15% on Zn) and 70 cm⁻¹ (−1.08 pm/V, with 46% on Hg, 44% on Zn and 10% on O).", "The electrons' refractive index n at low frequency is 3.199 for light polarised along a, 2.982 along b and 2.810 along c. A field E changes the refractive index n by −n³rE/2.", "The product n³r reaches 2614 pm/V, for light polarised at θ = 57° from z and φ = 0° from x, and a field at θ = 55° from z and φ = 0° from x. There n is 3.065 and r is 90.8 pm/V, of which the electrons give +92.2 pm/V and the ions −1.40. The ions' largest parts come from the vibrations at 420 cm⁻¹ (+2.14 pm/V, with its kinetic energy 96% on O) and 328 cm⁻¹ (−1.01 pm/V, with 84% on O and 15% on Zn).", "The ratio of n³r to the clamped permittivity along the field reaches 150 pm/V, for about the same light and field as n³r. That permittivity is 17.4."]}, "run_times": {"this_property": ["r²SCAN DFPT Raman tensors and χ⁽²⁾ with their ground state (16 atoms, 80 k-points, 1,848-point k-mesh for the density and further k-points of its own for the field's response): 15 min on 16 vCPUs (AMD EPYC).", "r²SCAN DFPT Γ-point phonons, permittivity and Born charges with their ground state (16 atoms, 200 k-points, 1,680-point k-mesh for the density and further k-points of its own for the field's response): 12 s on one H100 GPU.", "Together these used 4.1 vCPU-hours and 12 s of an H100."]}}